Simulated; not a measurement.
{"formula": "Pd2Ge", "space_group": "P-62m", "property": "electron–phonon coupling and superconductivity", "method": {"name": "Harmonic phonons and their coupling to the electrons by linear response in r²SCAN, without spin–orbit coupling, and then the isotropic Eliashberg equations, with an assumed μ* of 0.13, the conventional value (arXiv:cond-mat/9604124), which we take at the phonons' root mean square energy", "program": "dft", "known_error": "In our tests on 39 superconductors it gave 0.3 to 5.5 times the measured transition temperature, and typically 1.3 times, on 20 its λ was typically 1.5 times the value inferred from experiment, and a few metals that hardly superconduct, or don't, got transitions of up to 12 K."}, "notes": ["The mesh of phonons stands for a supercell 13 Å wide. The electrons' smearing of 0.4 eV, with which the phonons were calculated, can hide a weak charge-density wave. For the sums over the Fermi surface, the phonons and their coupling were interpolated onto a much denser mesh.", "A transition temperature of zero means that none was found down to 0.1 K."], "caution": "Some of these results are doubtful; see the notes after them.", "values": {"electron_phonon_coupling_lambda": 0.31, "lambda_by_the_element_that_moves": {"Pd": 0.23, "Ge": 0.08}, "three_lowest_branches_share_of_lambda_percent": 40, "most_strongly_coupled_share_of_the_zone_that_gives_half_of_lambda_percent": 35, "superconducting_temperature_K": 0.0, "superconducting_temperature_at_other_mu_star_K": {"0.10": 0, "0.16": 0}, "superconducting_temperature_anisotropic_K": 0.0, "sommerfeld_coefficient_with_phonon_enhancement_mJ_per_K2_per_mol_of_formula_units": 1.9, "states_of_both_spins_at_fermi_level_per_eV_per_atom": 0.21, "plasma_energy_eV": 4.9, "root_mean_square_fermi_speed_1e6_m_per_s": 0.82, "coupling_weighted_logarithmic_mean_phonon_energy_meV": 9.5, "coupling_weighted_root_mean_square_phonon_energy_meV": 13, "lambda_times_mean_square_phonon_energy_meV2": 55, "phonon_energy_below_which_half_of_lambda_lies_meV": 9.4, "highest_phonon_energy_meV": 33}, "structure": {"cell": {"a": 6.671, "c": 3.514}, "sites": [["Pd", "3f", 0.3931, 0, 0], ["Pd", "3g", 0.733, 0, 0.5], ["Ge", "1a", 0, 0, 0], ["Ge", "2d", "1/3", "2/3", 0.5]], "relaxed_in": "r²SCAN", "starting_structure": "a calculated one from the Materials Project"}, "ground_state": {"method": "r²SCAN", "program": "dft", "energy_above_hull_meV_per_atom": 0, "magnetic_order": "none"}, "notes_on_the_results": {"notes": ["With an eighth of the points on the mesh for the Fermi surface, λ comes out 2% lower. The full mesh's density of states is within 3% of the converged one. The phonons' own mesh wasn't refined.", "The remaining notes are on the crystal's structure and ground state.", "Learned potentials relaxed some other structures of this formula and put them higher, and DFT didn't calculate them, so one may still be lower."]}, "run_times": {"this_property": ["r²SCAN single point, 2 runs (9 atoms): 8 s (112 k-points) and 16 s (896 k-points) on 4 vCPUs.", "r²SCAN relaxation (9 atoms, 396 k-points, 4 steps): 29 s on 4 vCPUs (Intel Xeon).", "r²SCAN DFPT electron–phonon coupling with its ground state, Boltzmann resistivity and Eliashberg equations (9 atoms, 128 k-points, 16-point q-mesh, 3,456-point fine k- and q-mesh): 78 min on 60 vCPUs (Intel Xeon).", "Together these used 78 vCPU-hours."]}}